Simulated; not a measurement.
{"formula": "LiNbO3", "space_group": "R3c", "property": "core-level shift in X-ray photoemission", "of": {"line": "O 1s", "reference": "IrO₂, in space group 136"}, "method": {"name": "r²SCAN without spin–orbit coupling, with a core electron taken out of one atom in a supercell of 80 atoms, and the valence electrons relaxed (ΔSCF). Our own script subtracts the reference crystal's result", "program": "VASP 6.6.1, with our DFT code and pydefect 0.10.1 for a charged supercell's images", "known_error": "In our tests on 16 lines of oxides with a gap, 11 shifts were 0.4 to 1.5 eV above the measured ones, by 1.1 on average, and the others, which were Ti's and those of the narrow-gap Bi₂O₂Se, were up to 0.8 below them."}, "notes": ["The hole leaves the supercell charged. The screening part includes a correction of +0.45 eV for its periodic images, with the electrons' permittivity of 4.7 to 5.0 that our DFT code gives in r²SCAN.", "Counted from the valence band's top, as the known error's measurements of such crystals are too, a shift tells as much of that top as of the atom's charge. Counted from the Fermi level, as most spectra are, the line would lie higher by up to that top's real distance from the conduction band. The top is r²SCAN's, whose error differs between kinds of state, so a small shift between two crystals with unlike tops may be the functional's.", "A positive shift is a higher binding energy than the reference's. The initial-state part is from the level's depth in the ground state, and the screening part is positive where the hole is screened less well than in the reference. Satellites, vibrations and surfaces are left out.", "The level's depth is from the crystal's own cell, and the screening part from two runs of the supercell with the same settings, with the hole and without. There the hole's atom is a species of its own, and the others may have softer PAW files.", "The reference was calculated at its measured structure.", "The remaining notes are on the crystal's structure and ground state.", "In a wide-gap oxide of Ti, V, Nb, Ta, Mo or W, the gap in r²SCAN is typically 0 to 15% below the measured edge of absorption, by our tests."], "values": {"binding_energy_from_the_valence_band_top_eV": 527.47, "binding_energy_shift_eV": -2.53, "initial_state_part_eV": -3.86, "screening_part_eV": 1.33, "counted_from": "the valence band's top", "reference_counted_from": "the Fermi level"}, "structure": {"cell": {"a": 5.137, "c": 13.885}, "sites": [["Li", "6a", 0, 0, 0], ["Nb", "6a", 0, 0, 0.2178], ["O", "18b", 0.0448, 0.3436, 0.2808]], "relaxed_in": "r²SCAN", "starting_structure": "a measured one from the Crystallography Open Database"}, "ground_state": {"method": "r²SCAN", "program": "our DFT code", "energy_above_hull_meV_per_atom": 0, "magnetic_order": "none"}, "run_times": {"this_property": ["Our DFT code, r²SCAN DFPT permittivity and Born charges with their ground state (10 atoms, 108 k-points, 108-point k-mesh for the density and further k-points of its own for the field's response): 10 s on 4 vCPUs (AMD EPYC).", "pydefect, image-charge correction: 3 s on 4 vCPUs (Intel Xeon).", "Its runs, timed or not, include those on its reference."]}}